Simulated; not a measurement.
{"formula": "Ba2MnReO6", "space_group": "Fm-3m", "property": "phonon-limited electrical resistivity", "method": {"name": "Harmonic phonons and their coupling to each spin's electrons by linear response in PBEsol, without spin–orbit coupling, and then the Boltzmann equation with the spins held in the ground state's order, whose result our own script scales to the converged plasma energies", "program": "dft", "known_error": "It leaves out magnons and disorder of the spins, and in our tests it gave 0.24 to 0.79 times the measured resistivities of seven magnets that are ordered at 300 K, and Fe's current a polarisation of 21%, against 77% measured in a film (arXiv:2412.20531)."}, "notes": ["The mesh of phonons stands for a supercell 14 Å wide.", "The current is shared between the spins by Ziman's formula, as if only phonons scattered, and no collision flipped a spin.", "Magnons and disorder of the spins are left out. They add to the resistivity and mix the two spins' currents, the more so the nearer the ordering temperature is, which isn't calculated here. Spin–orbit coupling, which mixes the spins, is left out too, and may matter with Re.", "A magnet's phonons are interpolated plainly, with no correction from the mesh for the Fermi surface, which can put λ a fifth or more off.", "These numbers are for spins that are held in order, which can itself make directions differ. If the real crystal orders only below 300 K, or not at all, then at 300 K its current isn't polarised, and any disordered moments may scatter more than the phonons do.", "It's in PBEsol since we don't run r²SCAN's linear response on magnets.", "The remaining notes are on the crystal's structure and ground state.", "Without a U, r²SCAN can turn an insulating oxide or halide with moments into a metal.", "The magnetic orders were compared without spin–orbit coupling, which is strong on Re, and can change which is lowest.", "r²SCAN can give a metal moments that are too large, or that the real one lacks, and can choose the wrong order."], "caution": "Some of these results are doubtful; see the notes after them.", "structure": {"cell": {"a": 8.164}, "sites": [["Ba", "8c", 0.25, 0.25, 0.25], ["Mn", "4a", 0, 0, 0], ["Re", "4b", 0.5, 0.5, 0.5], ["O", "24e", 0.2645, 0, 0]], "relaxed_in": "r²SCAN", "starting_structure": "a calculated one from the Materials Project"}, "values": {"resistivity_300K_microohm_cm": 100, "current_weighted_mean_free_path_300K_nm": 2.2, "currents_spin_polarisation_towards_the_majority_percent": -69, "carriers_by_spin": {"majority": {"plasma_energy_eV": 2.0, "states_at_fermi_level_per_eV_per_atom": 0.19, "electron_phonon_coupling_lambda": 1.99, "transport_electron_phonon_coupling": 2.4}, "minority": {"plasma_energy_eV": 2.2, "states_at_fermi_level_per_eV_per_atom": 0.27, "electron_phonon_coupling_lambda": 0.55, "transport_electron_phonon_coupling": 0.6}}}, "measured": ["The measured Curie temperature is 110 K (quoted by Bocarsly et al., Chemistry of Materials, 2017)."], "ground_state": {"method": "r²SCAN", "program": "dft", "energy_above_hull_meV_per_atom": 0, "magnetic_order": "ferrimagnetic"}, "notes_on_the_results": {"notes": ["The values aren't for the structure given, but for the one to which it relaxes again in PBEsol, where its volume is 5.0% smaller. The moments within its atoms' spheres are 14% below the ground state's, and its net moment is 3.22 μB per formula unit, against the ground state's 4.00.", "The mean free path is so short that a real crystal's resistivity would begin to saturate.", "Any mean free path isn't scaled to the converged plasma energies, and its convergence wasn't checked. With an eighth of the points on the mesh for the Fermi surface, the resistivity differs by 5%. For a spin that carries much of the current, the density of states on the mesh for the Fermi surface is 11% below the converged one, so λ is probably about as much too low. There were 2 runs, in which the phonons' mesh, the k-points and the Fermi surface's mesh stood for supercells of the following widths. At 11, 34 and 91 Å, some phonons came out imaginary between the calculated wavevectors. The run at 14, 28 and 111 Å gave this result. Since another run had very soft or imaginary phonons, the crystal may be nearly unstable, and the result is rougher than usual.", "The remaining notes are on the crystal's structure and ground state.", "The Mn ions lie on a symmetry axis and, by a rough count from the net moment, may have their d level partly filled. Uniform strains that split it led to no clearly lower state, but no run started from a Jahn–Teller distortion that alternates from ion to ion. So r²SCAN could have missed a gap that needs such a distortion, or an order of the orbitals or charges."]}, "run_times": {"this_property": ["PBEsol single point, 2 runs (10 atoms, spin-polarised): 6 s (4×4×4 k-mesh) and 11 s (9×9×9 k-mesh) on 4 vCPUs (Intel Xeon).", "PBEsol relaxation (10 atoms, 7×7×7 k-mesh, spin-polarised, 6 steps): 19 s on 4 vCPUs (Intel Xeon).", "PBEsol DFPT electron–phonon coupling with its ground state and Boltzmann resistivity, stopped early after an imaginary phonon (10 atoms, 6×6×6 k-mesh, 2×2×2 q-mesh, spin-polarised): 3.0 min on 16 vCPUs (AMD EPYC).", "PBEsol DFPT electron–phonon coupling with its ground state and Boltzmann resistivity (10 atoms, 128 k-points, 16-point q-mesh, 8,192-point fine k- and q-mesh, spin-polarised): 6.5 min on 16 vCPUs (AMD EPYC).", "Together these used 2.6 vCPU-hours."]}}